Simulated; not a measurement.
{"formula": "Ni3Cu4Zn", "space_group": "C2/m", "property": "magnetic ground state among collinear orders", "method": {"name": "r²SCAN", "program": "dft", "known_error": "On metals of V to Ni other than oxides and halides in our tests, it told rightly whether a magnet has a net moment or is an antiferromagnet in 82 of 96, made strong magnets' net moments 14% too large on average, and gave moments to 13 of 22 that have no magnetic order. Its competing phases and elements may have used any of our builds. Put on one zero, their energies agreed within 0.13 meV per atom in nine of ten, but about one magnetic run in fifty ended in another state."}, "notes": ["The moments are spins alone, and a site's is that within a sphere whose radius is about 0.4 of its atom's shortest bond.", "A label such as Ni2 counts that element's sites, in the structure's order.", "Plain r²SCAN's moments in the antiferromagnetic metals that we tested were about right where the measured ones are large, but 1 to 2 μB too high where those are about 2 μB or less. Plain r²SCAN also gives moments, small or large, to many metals that have no magnetic order."], "caution": "Some of these results are doubtful; see the notes after them.", "values": {"magnetic_order": "antiferromagnetic", "kind_of_order_is_decided_in_this_method": false, "net_moment_μB_per_formula_unit": 0.0, "site_moments_μB": {"Ni2": [0.39, -0.39]}, "list_of_orders": [{"order": "parallel spins", "energy_meV_per_magnetic_atom": 0}, {"order": "the ground state's order (spins opposed in all of the Ni2–Ni2 pairs at 8.25 Å)", "energy_meV_per_magnetic_atom": 0.0}, {"order": "no moments", "energy_meV_per_magnetic_atom": 6.2}]}, "structure": {"cell": {"a": 17.038, "b": 2.536, "c": 4.283, "beta": 104.47}, "sites": [["Ni", "2a", 0, 0, 0], ["Ni", "4i", 0.2499, 0, 0.248], ["Cu", "4i", 0.1273, 0, 0.4676], ["Cu", "4i", 0.3739, 0, 0.029], ["Zn", "2d", 0, 0.5, 0.5]], "relaxed_in": "r²SCAN", "starting_structure": "a calculated one from the Alexandria database"}, "ground_state": {"method": "r²SCAN", "program": "dft", "energy_above_hull_meV_per_atom": 46}, "notes_on_the_results": {"notes": ["By their coarse meshes of k-points, the list's energies can be several meV off.", "Another structure of this formula, one from Alexandria in space group C2/m too but with its atoms arranged differently, lies 6 meV per atom below the crystal.", "The magnetic order is undecided, since the lowest states are too close to rank with confidence. One of them has a net moment of 0.6 μB per formula unit, and the values are for another. Spins are parallel out to 7.61 Å, and opposed in all of the Ni2–Ni2 pairs at 8.25 Å and in none at 8.57 Å. The spins form alternating (100) layers, 8.2 Å apart. DFT often gives a metal weak moments that the real one lacks, so this one's may not be real.", "This is the lowest state found from 14 collinear starts. The list's distances and energies, per magnetic atom, are from rougher runs with fewer k-points, on the structure relaxed from parallel spins. With the two compared states relaxed and with the full k-points, this state lies 0.5 meV per magnetic atom below parallel spins. The atoms that count as magnetic here are 2/3 of the Ni."]}}